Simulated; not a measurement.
{"formula": "Gd3CuO6", "space_group": "P-1", "property": "pair of antisites", "of": {"defect": "Cu and Gd on each other's sites", "ends_as": "another defect, in which an exchanged atom lies far from the site that it was given", "charge": 0}, "method": {"name": "r²SCAN supercell, relaxed in a fixed cell", "program": "our DFT code", "known_error": "It wasn't checked against measurement; in our tests larger cells changed it by up to 0.52 eV, and may change it by more where the two atoms aren't neighbours or leave their sites."}, "notes": ["Two nearby atoms of unlike elements, from among Cu and Gd, were exchanged in an antiferromagnetic supercell of 80 atoms that repeats every 10.0 Å, and all atoms were relaxed in the fixed cell.", "Only the neutral defect was calculated, though in a crystal with a gap a charged one may cost less.", "An element's sites are numbered in the order in which the structure lists them.", "The remaining notes are on the crystal's structure and ground state.", "r²SCAN can choose the wrong magnetic order, or give one to a crystal that really has none."], "structure": {"cell": {"a": 3.682, "b": 5.452, "c": 6.823, "alpha": 91.61, "beta": 102.54, "gamma": 91.09}, "sites": [["Gd", "1a", 0, 0, 0], ["Gd", "2i", 0.3907, 0.4716, 0.728], ["Cu", "1b", 0, 0, 0.5], ["O", "2i", 0.1238, 0.796, 0.308], ["O", "2i", 0.1424, 0.2782, 0.3778], ["O", "2i", 0.4861, 0.7436, 0.9848]], "relaxed_in": "r²SCAN", "starting_structure": "a calculated one, made by putting other elements into a structure from the Materials Project or the Crystallography Open Database and relaxing it with the learned potential PET-OMat"}, "values": {"energy_to_exchange_two_nearby_atoms_eV": 0.99}, "ground_state": {"method": "r²SCAN", "program": "our DFT code", "energy_above_hull_meV_per_atom": 14, "magnetic_order": "antiferromagnetic"}, "repeats": [{"of": "a swap", "report": ["Swap, by VASP in r²SCAN, with the atoms where our DFT code left them: 0.98 eV.", "It ran on the relaxation's k-points, where it gave 0.95 eV, and takes the first calculation's correction for finer ones and for the crystal's own distortion. Its own bands weren't checked for crowding by electrons or holes.", "The repeat keeps the first calculation's atoms and supercell, so it doesn't show whether a lower form was missed, or test the supercell's size."]}], "notes_on_the_results": {"notes": ["The cheapest pair is Cu–Gd2 (3.12 Å), whose exchange takes 0.99 eV.", "The exchanged Gd ends 1.0 Å and the exchanged Cu ends 1.0 Å from the site that it was given, so the energy is that of what the swap turns into, and not of a plain pair of antisites. The distances that shorten by 0.4 Å or more, to under 3.6 Å, are 2 Cu–O from 2.25 to 1.81 Å, 1 Gd–O from 3.36 to 2.37 Å, 2 Cu–Gd from 3.68 to 3.02 Å, 1 Gd–O from 2.90 to 2.38 Å, 2 Cu–O from 2.37 to 1.85 Å, 1 Cu–Gd from 3.63 to 3.16 Å and 6 more, which may include new bonds. In all, 1 Cu and 1 Gd move by 1.0 Å.", "The exchanged atoms' moments: Gd +6.8 μB, against +6.8 on its own site. Each is counted in a sphere whose size follows the atom's shortest bond, so part of a change can come from that. The crystal's gap in r²SCAN is 0.98 eV, and the swap leaves no level deep in it, and no free electrons or holes.", "The swap is set against the supercell relaxed without it, which lies 0.03 eV under the undistorted crystal. A learned potential (PET-OMat) gave DFT its first guesses, and found no other low minimum by pushing the atoms around this pair, leaving aside any in which it goes back. Also relaxed: Cu–Gd2 (3.50 Å), 0.31 eV higher. A further pair was relaxed only with that potential, which puts Cu–Gd1 (3.41 Å) higher, though it can misrank them.", "The remaining notes are on the crystal's structure and ground state.", "At its size, the gap in r²SCAN is typically 20 to 40% too narrow, by our tests, and can be under half the real one."]}, "run_times": {"this_property": ["The learned potential PET-OMat, relaxations of a supercell with an antisite pair (80 atoms, 3 defect positions): 79 s on 16 vCPUs (AMD EPYC).", "Our DFT code, r²SCAN relaxation in a fixed cell, 3 runs (80 atoms, 18 k-points, spin-polarised): from 4.2 min (6 steps) to 5.0 min (7 steps) on 16 vCPUs (AMD EPYC), summing to 14 min.", "Our DFT code, r²SCAN single point, 10 runs (spin-polarised): from 21 s (20 atoms, 72 k-points) to 6.1 min (80 atoms, 48 k-points) on 16 vCPUs (AMD EPYC), summing to 27 min.", "Together these used 11 vCPU-hours.", "Its runs, timed or not, include those on the perfect crystal."]}}